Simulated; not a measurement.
{"formula": "GdPtAs", "space_group": "P6_3/mmc", "property": "Bader charges", "method": {"name": "r²SCAN, with Bader's analysis of the density", "program": "our DFT code", "known_error": "In our tests on over 100 crystals, our DFT code's and VASP's mean charges of an element differed by 0.01 e in the median, and by about 0.3 e at most, in perchlorates, where our DFT code's match a calculation with all the electrons."}, "notes": ["A Bader charge is not an oxidation state: in a salt it's usually smaller, and in an alloy it also counts how the atoms share the space.", "Our own script averages the atoms' charges, and gives any maximum of the density on a bond between two like atoms of a non-metal or metalloid to those atoms.", "Electrons between the atoms, as in an electride, count as an atom's unless the density has a maximum there.", "The values leave out spin–orbit coupling.", "The remaining notes are on the crystal's structure and ground state.", "r²SCAN can choose the wrong magnetic order in a metal."], "structure": {"cell": {"a": 4.285, "c": 15.554}, "sites": [["Gd", "2a", 0, 0, 0], ["Gd", "2b", 0, 0, 0.25], ["Pt", "4f", "1/3", "2/3", 0.133], ["As", "4f", "1/3", "2/3", 0.618]], "relaxed_in": "r²SCAN", "starting_structure": "a calculated one from the Open Quantum Materials Database"}, "values": {"mean_charges_e": {"Gd": 1.74, "Pt": -1.11, "As": -0.63}, "mean_basin_volumes_Å3": {"Gd": 16.8, "Pt": 23.8, "As": 21.2}}, "ground_state": {"method": "r²SCAN", "program": "our DFT code", "energy_above_hull_meV_per_atom": 0, "magnetic_order": "ferromagnetic"}, "run_times": {"this_property": ["Our DFT code, r²SCAN single point with Bader charges (12 atoms, 576 k-points, spin-polarised): 78 s on 16 vCPUs (AMD EPYC)."]}}